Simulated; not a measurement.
{"formula": "C2H9Ag2N2S3Sb", "space_group": "Pc", "property": "infrared spectrum", "method": {"name": "r²SCAN+rVV10, from the harmonic vibrations at Γ and the Born charges, with the response to a field in r²SCAN", "program": "dft", "known_error": "In our tests of r²SCAN on 200 measured infrared and Raman lines of 41 crystals, half of the frequencies were within 1.6% and nine in ten within 7%, soft ones worst, but no intensity was compared with a measurement."}, "notes": ["By symmetry, the optical modes are 55A′ + 56A″, seen in both Raman and infrared spectra.", "Only a few kinds of bond are examined in naming a mode's motion, so it may also stretch others.", "The lines are at their harmonic, transverse frequencies. Stability away from Γ wasn't calculated. Intensities are areas, averaged over directions and for a mole of the formula as it's written. A relative one has the largest as 100. Brackets give the direction of the field that is absorbed. Only the main shares of the kinetic energy are given.", "Harmonic stretches of bonds to H lie several per cent above the real ones.", "The values leave out spin–orbit coupling.", "The remaining notes are on the crystal's structure and ground state.", "r²SCAN+rVV10 puts Cu's and Ag's filled d levels too high, so such a compound's gap is typically 0.6 to 1.1 eV too narrow, and can close."], "structure": {"cell": {"a": 6.103, "b": 11.89, "c": 7.395, "beta": 119.11}, "sites": [["Ag", "2a", 0, 0.1046, 0], ["Ag", "2a", 0.4094, 0.115, 0.91], ["Sb", "2a", 0.5943, 0.1062, 0.4942], ["C", "2a", 0.1471, 0.4829, 0.7966], ["C", "2a", 0.9059, 0.4496, 0.1853], ["N", "2a", 0.1093, 0.3721, 0.7015], ["N", "2a", 0.9395, 0.339, 0.2863], ["H", "2a", 0.0692, 0.2913, 0.2686], ["H", "2a", 0.2054, 0.478, 0.9621], ["H", "2a", 0.275, 0.3296, 0.7595], ["H", "2a", 0.2967, 0.4729, 0.2844], ["H", "2a", 0.7518, 0.4935, 0.191], ["H", "2a", 0.7739, 0.2944, 0.2274], ["H", "2a", 0.8529, 0.4362, 0.023], ["H", "2a", 0.9948, 0.3248, 0.7364], ["H", "2a", 1.0049, 0.3509, 0.4496], ["S", "2a", 0.0155, 0.1004, 0.5368], ["S", "2a", 0.3906, 0.2323, 0.1961], ["S", "2a", 0.6533, 0.2365, 0.7694]], "relaxed_in": "r²SCAN+rVV10", "starting_structure": "a measured one from the Crystallography Open Database"}, "values": {"infrared_active_lines": 111, "strongest_line_cm-1": 2370, "its_intensity_km_per_mol": 3288, "total_intensity_km_per_mol": 10104, "highest_polar_longitudinal_frequency_cm-1": 3431, "lines": [{"frequency_cm-1": 30, "symmetry": "A″ (∥ b)", "relative_intensity": 0, "raman_active": true, "kinetic_energy": "Ag 55%, Sb 25%, S 17%"}, {"frequency_cm-1": 36, "symmetry": "A″ (∥ b)", "relative_intensity": 0, "raman_active": true, "kinetic_energy": "Ag 94%"}, {"frequency_cm-1": 42, "symmetry": "A″ (∥ b)", "relative_intensity": 0, "raman_active": true, "kinetic_energy": "Ag 55%, S 21%, Sb 20%"}, {"frequency_cm-1": 48, "symmetry": "A′ (⊥ b)", "relative_intensity": 0, "raman_active": true, "kinetic_energy": "Ag 81%"}, {"frequency_cm-1": 54, "symmetry": "A′ (⊥ b)", "relative_intensity": 0, "raman_active": true, "kinetic_energy": "Ag 53%"}, {"frequency_cm-1": 56, "symmetry": "A′ (⊥ b)", "relative_intensity": 0, "raman_active": true, "kinetic_energy": "Ag 73%"}, {"frequency_cm-1": 66, "symmetry": "A″ (∥ b)", "relative_intensity": 0, "raman_active": true, "kinetic_energy": "Ag 51%, Sb 30%, S 16%"}, {"frequency_cm-1": 67, "symmetry": "A′ (⊥ b)", "relative_intensity": 0, "raman_active": true, "kinetic_energy": "Ag 46%, N 20%, C 18%"}, {"frequency_cm-1": 69, "symmetry": "A″ (∥ b)", "relative_intensity": 0, "raman_active": true, "kinetic_energy": "Ag 78%"}, {"frequency_cm-1": 72, "symmetry": "A′ (⊥ b)", "relative_intensity": 0, "raman_active": true, "kinetic_energy": "Ag 64%"}, {"frequency_cm-1": 79, "symmetry": "A′ (⊥ b)", "relative_intensity": 0, "raman_active": true, "kinetic_energy": "Sb 33%, Ag 27%"}, {"frequency_cm-1": 82, "symmetry": "A″ (∥ b)", "relative_intensity": 0, "raman_active": true, "kinetic_energy": "Sb 41%, Ag 33%, S 22%"}, {"frequency_cm-1": 84, "symmetry": "A′ (⊥ b)", "relative_intensity": 0, "raman_active": true, "kinetic_energy": "Sb 36%, Ag 30%"}, {"frequency_cm-1": 91, "symmetry": "A″ (∥ b)", "relative_intensity": 0, "raman_active": true, "kinetic_energy": "Ag 53%"}, {"frequency_cm-1": 91, "symmetry": "A′ (⊥ b)", "relative_intensity": 0, "raman_active": true, "kinetic_energy": "Ag 35%, C 19%, Sb 18%"}, {"frequency_cm-1": 98, "symmetry": "A″ (∥ b)", "relative_intensity": 0, "raman_active": true, "kinetic_energy": "N 39%, Ag 16%", "motion": "turns C₂H₉N₂ groups"}, {"frequency_cm-1": 101, "symmetry": "A″ (∥ b)", "relative_intensity": 0, "raman_active": true, "kinetic_energy": "Ag 31%, C 27%, N 20%"}, {"frequency_cm-1": 103, "symmetry": "A′ (⊥ b)", "relative_intensity": 0, "raman_active": true, "kinetic_energy": "Ag 31%, Sb 22%"}, {"frequency_cm-1": 110, "symmetry": "A″ (∥ b)", "relative_intensity": 0, "raman_active": true, "kinetic_energy": "Sb 37%, Ag 28%"}, {"frequency_cm-1": 113, "symmetry": "A″ (∥ b)", "relative_intensity": 1, "raman_active": true, "kinetic_energy": "N 38%, C 34%", "motion": "shifts C₂H₉N₂ groups"}, {"frequency_cm-1": 117, "symmetry": "A′ (⊥ b)", "relative_intensity": 0, "raman_active": true, "kinetic_energy": "Sb 29%, C 26%, N 23%"}, {"frequency_cm-1": 122, "symmetry": "A′ (⊥ b)", "relative_intensity": 0, "raman_active": true, "kinetic_energy": "N 40%, H 21%", "motion": "turns C₂H₉N₂ groups"}, {"frequency_cm-1": 140, "symmetry": "A″ (∥ b)", "relative_intensity": 0, "raman_active": true, "kinetic_energy": "N 55%, H 18%", "motion": "turns C₂H₉N₂ groups"}, {"frequency_cm-1": 154, "symmetry": "A′ (⊥ b)", "relative_intensity": 2, "raman_active": true, "kinetic_energy": "S 72%"}, {"frequency_cm-1": 161, "symmetry": "A″ (∥ b)", "relative_intensity": 0, "raman_active": true, "kinetic_energy": "S 42%, H 26%, C 26%"}, {"frequency_cm-1": 173, "symmetry": "A″ (∥ b)", "relative_intensity": 0, "raman_active": true, "kinetic_energy": "S 58%, H 16%"}, {"frequency_cm-1": 181, "symmetry": "A′ (⊥ b)", "relative_intensity": 3, "raman_active": true, "kinetic_energy": "S 54%", "motion": "stretches Ag–S"}, {"frequency_cm-1": 191, "symmetry": "A′ (⊥ b)", "relative_intensity": 0, "raman_active": true, "kinetic_energy": "H 41%, C 34%, S 18%", "motion": "turns C₂H₉N₂ groups"}, {"frequency_cm-1": 196, "symmetry": "A″ (∥ b)", "relative_intensity": 0, "raman_active": true, "kinetic_energy": "S 72%", "motion": "stretches Ag–S"}, {"frequency_cm-1": 203, "symmetry": "A′ (⊥ b)", "relative_intensity": 3, "raman_active": true, "kinetic_energy": "S 79%, Ag 15%", "motion": "stretches Ag–S"}, {"frequency_cm-1": 206, "symmetry": "A″ (∥ b)", "relative_intensity": 0, "raman_active": true, "kinetic_energy": "S 46%, C 26%"}, {"frequency_cm-1": 207, "symmetry": "A″ (∥ b)", "relative_intensity": 0, "raman_active": true, "kinetic_energy": "S 64%", "motion": "stretches Ag–S"}, {"frequency_cm-1": 215, "symmetry": "A″ (∥ b)", "relative_intensity": 0, "raman_active": true, "kinetic_energy": "S 35%, C 32%, H 20%"}, {"frequency_cm-1": 216, "symmetry": "A′ (⊥ b)", "relative_intensity": 0, "raman_active": true, "kinetic_energy": "S 72%", "motion": "stretches Ag–S"}, {"frequency_cm-1": 223, "symmetry": "A′ (⊥ b)", "relative_intensity": 6, "raman_active": true, "kinetic_energy": "N 39%, H 25%, S 25%", "motion": "bends C₂H₉N₂ groups"}, {"frequency_cm-1": 237, "symmetry": "A″ (∥ b)", "relative_intensity": 1, "raman_active": true, "kinetic_energy": "S 90%", "motion": "stretches Ag–S"}, {"frequency_cm-1": 242, "symmetry": "A′ (⊥ b)", "relative_intensity": 0, "raman_active": true, "kinetic_energy": "S 90%", "motion": "stretches Ag–S"}, {"frequency_cm-1": 260, "symmetry": "A″ (∥ b)", "relative_intensity": 0, "raman_active": true, "kinetic_energy": "S 58%", "motion": "stretches Ag–S"}, {"frequency_cm-1": 261, "symmetry": "A′ (⊥ b)", "relative_intensity": 0, "raman_active": true, "kinetic_energy": "S 85%", "motion": "stretches Ag–S"}, {"frequency_cm-1": 265, "symmetry": "A″ (∥ b)", "relative_intensity": 0, "raman_active": true, "kinetic_energy": "S 37%, N 22%, H 18%"}, {"frequency_cm-1": 290, "symmetry": "A′ (⊥ b)", "relative_intensity": 2, "raman_active": true, "kinetic_energy": "N 62%, H 27%", "motion": "turns C₂H₉N₂ groups"}, {"frequency_cm-1": 297, "symmetry": "A′ (⊥ b)", "relative_intensity": 13, "raman_active": true, "kinetic_energy": "S 77%, Sb 19%", "motion": "stretches Sb–S"}, {"frequency_cm-1": 298, "symmetry": "A″ (∥ b)", "relative_intensity": 0, "raman_active": true, "kinetic_energy": "S 79%, Sb 19%", "motion": "stretches Sb–S"}, {"frequency_cm-1": 308, "symmetry": "A′ (⊥ b)", "relative_intensity": 9, "raman_active": true, "kinetic_energy": "S 81%, Sb 19%", "motion": "stretches Sb–S"}, {"frequency_cm-1": 310, "symmetry": "A″ (∥ b)", "relative_intensity": 1, "raman_active": true, "kinetic_energy": "S 80%, Sb 19%", "motion": "stretches Sb–S"}, {"frequency_cm-1": 325, "symmetry": "A′ (⊥ b)", "relative_intensity": 1, "raman_active": true, "kinetic_energy": "N 37%, H 26%, C 25%", "motion": "bends C₂H₉N₂ groups"}, {"frequency_cm-1": 331, "symmetry": "A′ (⊥ b)", "relative_intensity": 0, "raman_active": true, "kinetic_energy": "S 75%", "motion": "stretches Sb–S"}, {"frequency_cm-1": 335, "symmetry": "A″ (∥ b)", "relative_intensity": 2, "raman_active": true, "kinetic_energy": "S 83%, Sb 17%", "motion": "stretches Sb–S"}, {"frequency_cm-1": 351, "symmetry": "A″ (∥ b)", "relative_intensity": 0, "raman_active": true, "kinetic_energy": "N 56%, H 33%", "motion": "bends C₂H₉N₂ groups"}, {"frequency_cm-1": 422, "symmetry": "A″ (∥ b)", "relative_intensity": 0, "raman_active": true, "kinetic_energy": "H 87%", "motion": "bends C₂H₉N₂ groups"}, {"frequency_cm-1": 423, "symmetry": "A′ (⊥ b)", "relative_intensity": 2, "raman_active": true, "kinetic_energy": "H 83%", "motion": "bends C₂H₉N₂ groups"}, {"frequency_cm-1": 464, "symmetry": "A′ (⊥ b)", "relative_intensity": 0, "raman_active": true, "kinetic_energy": "H 45%, N 40%", "motion": "bends C₂H₉N₂ groups"}, {"frequency_cm-1": 507, "symmetry": "A″ (∥ b)", "relative_intensity": 0, "raman_active": true, "kinetic_energy": "N 56%, H 29%, C 15%", "motion": "bends C₂H₉N₂ groups"}, {"frequency_cm-1": 597, "symmetry": "A″ (∥ b)", "relative_intensity": 0, "raman_active": true, "kinetic_energy": "H 83%, N 16%", "motion": "bends C₂H₉N₂ groups"}, {"frequency_cm-1": 615, "symmetry": "A′ (⊥ b)", "relative_intensity": 0, "raman_active": true, "kinetic_energy": "H 72%, N 26%", "motion": "bends C₂H₉N₂ groups"}, {"frequency_cm-1": 794, "symmetry": "A′ (⊥ b)", "relative_intensity": 0, "raman_active": true, "kinetic_energy": "H 90%", "motion": "bends C₂H₉N₂ groups"}, {"frequency_cm-1": 799, "symmetry": "A″ (∥ b)", "relative_intensity": 0, "raman_active": true, "kinetic_energy": "H 91%", "motion": "bends C₂H₉N₂ groups"}, {"frequency_cm-1": 931, "symmetry": "A″ (∥ b)", "relative_intensity": 0, "raman_active": true, "kinetic_energy": "H 48%, C 44%"}, {"frequency_cm-1": 941, "symmetry": "A′ (⊥ b)", "relative_intensity": 0, "raman_active": true, "kinetic_energy": "H 50%, C 44%"}, {"frequency_cm-1": 960, "symmetry": "A′ (⊥ b)", "relative_intensity": 1, "raman_active": true, "kinetic_energy": "H 77%, C 16%", "motion": "bends C₂H₉N₂ groups"}, {"frequency_cm-1": 981, "symmetry": "A″ (∥ b)", "relative_intensity": 2, "raman_active": true, "kinetic_energy": "H 75%, C 15%", "motion": "bends C₂H₉N₂ groups"}, {"frequency_cm-1": 1022, "symmetry": "A″ (∥ b)", "relative_intensity": 0, "raman_active": true, "kinetic_energy": "H 77%", "motion": "bends C₂H₉N₂ groups"}, {"frequency_cm-1": 1044, "symmetry": "A′ (⊥ b)", "relative_intensity": 0, "raman_active": true, "kinetic_energy": "C 46%, N 36%, H 18%", "motion": "stretches C–N"}, {"frequency_cm-1": 1050, "symmetry": "A″ (∥ b)", "relative_intensity": 2, "raman_active": true, "kinetic_energy": "C 47%, N 32%, H 21%", "motion": "stretches C–N"}, {"frequency_cm-1": 1053, "symmetry": "A′ (⊥ b)", "relative_intensity": 9, "raman_active": true, "kinetic_energy": "H 72%, N 15%", "motion": "bends C₂H₉N₂ groups"}, {"frequency_cm-1": 1094, "symmetry": "A′ (⊥ b)", "relative_intensity": 0, "raman_active": true, "kinetic_energy": "H 67%, C 20%", "motion": "bends C₂H₉N₂ groups"}, {"frequency_cm-1": 1097, "symmetry": "A″ (∥ b)", "relative_intensity": 1, "raman_active": true, "kinetic_energy": "C 39%, H 34%, N 27%", "motion": "stretches C–N"}, {"frequency_cm-1": 1100, "symmetry": "A′ (⊥ b)", "relative_intensity": 2, "raman_active": true, "kinetic_energy": "H 66%, C 20%", "motion": "bends C₂H₉N₂ groups"}, {"frequency_cm-1": 1116, "symmetry": "A″ (∥ b)", "relative_intensity": 0, "raman_active": true, "kinetic_energy": "H 91%", "motion": "bends C₂H₉N₂ groups"}, {"frequency_cm-1": 1197, "symmetry": "A″ (∥ b)", "relative_intensity": 0, "raman_active": true, "kinetic_energy": "H 64%, C 25%", "motion": "bends C₂H₉N₂ groups"}, {"frequency_cm-1": 1199, "symmetry": "A′ (⊥ b)", "relative_intensity": 0, "raman_active": true, "kinetic_energy": "H 62%, C 27%", "motion": "bends C₂H₉N₂ groups"}, {"frequency_cm-1": 1286, "symmetry": "A″ (∥ b)", "relative_intensity": 0, "raman_active": true, "kinetic_energy": "H 67%, C 27%", "motion": "bends C₂H₉N₂ groups"}, {"frequency_cm-1": 1296, "symmetry": "A′ (⊥ b)", "relative_intensity": 0, "raman_active": true, "kinetic_energy": "H 71%, C 25%", "motion": "bends C₂H₉N₂ groups"}, {"frequency_cm-1": 1315, "symmetry": "A′ (⊥ b)", "relative_intensity": 0, "raman_active": true, "kinetic_energy": "H 78%", "motion": "bends C₂H₉N₂ groups"}, {"frequency_cm-1": 1321, "symmetry": "A″ (∥ b)", "relative_intensity": 0, "raman_active": true, "kinetic_energy": "H 87%", "motion": "bends C₂H₉N₂ groups"}, {"frequency_cm-1": 1336, "symmetry": "A″ (∥ b)", "relative_intensity": 0, "raman_active": true, "kinetic_energy": "H 83%", "motion": "bends C₂H₉N₂ groups"}, {"frequency_cm-1": 1340, "symmetry": "A′ (⊥ b)", "relative_intensity": 0, "raman_active": true, "kinetic_energy": "H 90%", "motion": "bends C₂H₉N₂ groups"}, {"frequency_cm-1": 1373, "symmetry": "A′ (⊥ b)", "relative_intensity": 0, "raman_active": true, "kinetic_energy": "H 76%, C 17%", "motion": "bends C₂H₉N₂ groups"}, {"frequency_cm-1": 1379, "symmetry": "A″ (∥ b)", "relative_intensity": 0, "raman_active": true, "kinetic_energy": "H 75%, C 19%", "motion": "bends C₂H₉N₂ groups"}, {"frequency_cm-1": 1419, "symmetry": "A″ (∥ b)", "relative_intensity": 0, "raman_active": true, "kinetic_energy": "H 65%, C 31%", "motion": "bends C₂H₉N₂ groups"}, {"frequency_cm-1": 1429, "symmetry": "A′ (⊥ b)", "relative_intensity": 0, "raman_active": true, "kinetic_energy": "H 64%, C 33%", "motion": "bends C₂H₉N₂ groups"}, {"frequency_cm-1": 1480, "symmetry": "A″ (∥ b)", "relative_intensity": 0, "raman_active": true, "kinetic_energy": "H 94%", "motion": "bends C₂H₉N₂ groups"}, {"frequency_cm-1": 1491, "symmetry": "A′ (⊥ b)", "relative_intensity": 0, "raman_active": true, "kinetic_energy": "H 93%", "motion": "bends C₂H₉N₂ groups"}, {"frequency_cm-1": 1512, "symmetry": "A′ (⊥ b)", "relative_intensity": 0, "raman_active": true, "kinetic_energy": "H 93%", "motion": "bends C₂H₉N₂ groups"}, {"frequency_cm-1": 1514, "symmetry": "A″ (∥ b)", "relative_intensity": 0, "raman_active": true, "kinetic_energy": "H 93%", "motion": "bends C₂H₉N₂ groups"}, {"frequency_cm-1": 1555, "symmetry": "A′ (⊥ b)", "relative_intensity": 0, "raman_active": true, "kinetic_energy": "H 89%", "motion": "bends C₂H₉N₂ groups"}, {"frequency_cm-1": 1555, "symmetry": "A″ (∥ b)", "relative_intensity": 1, "raman_active": true, "kinetic_energy": "H 89%", "motion": "bends C₂H₉N₂ groups"}, {"frequency_cm-1": 1626, "symmetry": "A′ (⊥ b)", "relative_intensity": 0, "raman_active": true, "kinetic_energy": "H 93%", "motion": "bends C₂H₉N₂ groups"}, {"frequency_cm-1": 1627, "symmetry": "A″ (∥ b)", "relative_intensity": 0, "raman_active": true, "kinetic_energy": "H 93%", "motion": "bends C₂H₉N₂ groups"}, {"frequency_cm-1": 1633, "symmetry": "A′ (⊥ b)", "relative_intensity": 0, "raman_active": true, "kinetic_energy": "H 97%", "motion": "bends C₂H₉N₂ groups"}, {"frequency_cm-1": 1635, "symmetry": "A″ (∥ b)", "relative_intensity": 2, "raman_active": true, "kinetic_energy": "H 97%", "motion": "bends C₂H₉N₂ groups"}, {"frequency_cm-1": 1681, "symmetry": "A′ (⊥ b)", "relative_intensity": 2, "raman_active": true, "kinetic_energy": "H 97%", "motion": "bends C₂H₉N₂ groups"}, {"frequency_cm-1": 1682, "symmetry": "A″ (∥ b)", "relative_intensity": 0, "raman_active": true, "kinetic_energy": "H 97%", "motion": "bends C₂H₉N₂ groups"}, {"frequency_cm-1": 2370, "symmetry": "A′ (⊥ b)", "relative_intensity": 100, "raman_active": true, "kinetic_energy": "H 90%", "motion": "stretches N–H"}, {"frequency_cm-1": 2393, "symmetry": "A″ (∥ b)", "relative_intensity": 3, "raman_active": true, "kinetic_energy": "H 91%", "motion": "stretches N–H"}, {"frequency_cm-1": 2990, "symmetry": "A′ (⊥ b)", "relative_intensity": 1, "raman_active": true, "kinetic_energy": "H 95%", "motion": "stretches C–H symmetrically"}, {"frequency_cm-1": 2991, "symmetry": "A″ (∥ b)", "relative_intensity": 0, "raman_active": true, "kinetic_energy": "H 95%", "motion": "stretches C–H symmetrically"}, {"frequency_cm-1": 3025, "symmetry": "A″ (∥ b)", "relative_intensity": 0, "raman_active": true, "kinetic_energy": "H 93%", "motion": "stretches C–H"}, {"frequency_cm-1": 3025, "symmetry": "A′ (⊥ b)", "relative_intensity": 0, "raman_active": true, "kinetic_energy": "H 93%", "motion": "stretches C–H"}, {"frequency_cm-1": 3035, "symmetry": "A′ (⊥ b)", "relative_intensity": 1, "raman_active": true, "kinetic_energy": "H 92%", "motion": "stretches C–H"}, {"frequency_cm-1": 3037, "symmetry": "A″ (∥ b)", "relative_intensity": 0, "raman_active": true, "kinetic_energy": "H 92%", "motion": "stretches C–H"}, {"frequency_cm-1": 3082, "symmetry": "A′ (⊥ b)", "relative_intensity": 1, "raman_active": true, "kinetic_energy": "H 90%", "motion": "stretches C–H antisymmetrically"}, {"frequency_cm-1": 3085, "symmetry": "A″ (∥ b)", "relative_intensity": 0, "raman_active": true, "kinetic_energy": "H 90%", "motion": "stretches C–H antisymmetrically"}, {"frequency_cm-1": 3198, "symmetry": "A″ (∥ b)", "relative_intensity": 20, "raman_active": true, "kinetic_energy": "H 95%", "motion": "stretches N–H"}, {"frequency_cm-1": 3202, "symmetry": "A′ (⊥ b)", "relative_intensity": 15, "raman_active": true, "kinetic_energy": "H 94%", "motion": "stretches N–H"}, {"frequency_cm-1": 3224, "symmetry": "A″ (∥ b)", "relative_intensity": 5, "raman_active": true, "kinetic_energy": "H 92%", "motion": "stretches N–H antisymmetrically"}, {"frequency_cm-1": 3224, "symmetry": "A′ (⊥ b)", "relative_intensity": 40, "raman_active": true, "kinetic_energy": "H 92%", "motion": "stretches N–H antisymmetrically"}, {"frequency_cm-1": 3344, "symmetry": "A″ (∥ b)", "relative_intensity": 14, "raman_active": true, "kinetic_energy": "H 95%", "motion": "stretches N–H symmetrically"}, {"frequency_cm-1": 3347, "symmetry": "A′ (⊥ b)", "relative_intensity": 3, "raman_active": true, "kinetic_energy": "H 95%", "motion": "stretches N–H"}, {"frequency_cm-1": 3428, "symmetry": "A″ (∥ b)", "relative_intensity": 1, "raman_active": true, "kinetic_energy": "H 92%", "motion": "stretches N–H antisymmetrically"}, {"frequency_cm-1": 3428, "symmetry": "A′ (⊥ b)", "relative_intensity": 16, "raman_active": true, "kinetic_energy": "H 92%", "motion": "stretches N–H antisymmetrically"}]}, "ground_state": {"method": "r²SCAN+rVV10", "program": "dft", "energy_above_hull_meV_per_atom": 50, "magnetic_order": "none"}, "notes_on_the_results": {"notes": ["The Born charges, as means over directions and each element's atoms, are 0.81 for Ag, 2.51 for Sb, 0.45 for C, −1.10 for N, 0.29 for H and −1.81 for S. A line's dipole needn't follow from the mean Born charges, since their principal values run from 0.42 to 1.19 for Ag, from 0.87 to 3.53 for Sb, from 0.11 to 1.04 for C, from −1.44 to −0.74 for N, from −0.29 to 1.88 for H and from −3.06 to −0.70 for S."]}, "run_times": {"this_property": ["r²SCAN+rVV10 finite-difference Γ-point phonons with their ground state (38 atoms, 40 k-points): 21 min on 16 vCPUs (Intel Xeon).", "r²SCAN DFPT permittivity and Born charges with their ground state (38 atoms, 40 k-points, further k-points of its own for the field's response): 1.8 min on 16 vCPUs (Intel Xeon).", "Together these used 6.1 vCPU-hours."]}}